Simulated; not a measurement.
{"formula": "Y2MnScS6", "space_group": "P2_1/c", "property": "lattice thermal conductivity", "of": {"temperature_K": 600}, "method": {"name": "the phonons' Boltzmann equation with three-phonon, four-phonon and isotope scattering but none by spins, and wave-like tunnelling between branches, on forces from r²SCAN", "program": "The DFT code, phono3py 4.13 and FourPhonon 1.3, with our own scripts for the force constants", "known_error": "In our test of r²SCAN near 300 K on 7 crystals with such strongly damped phonons, it was typically a factor of 1.4 from the measured value, and mostly too low. None of those was a metal or a magnet, or held hydrogen."}, "notes": ["Y and Sc are ordered here on sites with like surroundings, over which a real sample may mix them at random. The conductivity is the ordered model's. Scattering by disorder is left out, so the disordered alloy's may be several times lower, above all where it mixes unlike masses.", "The conductivity is a mean over directions, for the perfect lattice as it is at 0 K, whether or not that survives to this temperature.", "The strongest bonds set the cubic forces' share, which says little of a loosely held atom.", "The carriers' medians are weighted by the heat that each mode carries, and that of the free path needn't be the product of the other two. These medians follow whichever modes still carry the heat, so more scattering can raise them.", "Branches are counted from the lowest at each wavevector.", "The phonons' mesh has 315 wavevectors, and a listed mode's share of the heat is that of all its equivalent wavevectors together. The modes nearest Γ also stand for the longer waves that the mesh misses, so their shares, and those of the lowest frequencies, depend on the mesh. The four-phonon rates are sampled at random, so the lifetime and share of a mode that is scattered mostly that way can be far off.", "Tunnelling between branches is in the conductivity, and is left out of the shares of the heat and of the medians.", "An element's sites are numbered in the order in which the structure lists them.", "The heat capacity and the diffusivity too are the vibrations' alone.", "Wavevectors q are in the reciprocal axes of the conventional cell.", "The remaining notes are on the crystal's structure and ground state.", "r²SCAN can choose the wrong magnetic order, or give one to a crystal that really has none."], "caution": "Some of these results are doubtful; see the notes after them.", "values": {"conductivity_W_per_m_K": 1.2, "conductivity_by_axis_W_per_m_K": {"a": 1.0, "b": 1.2, "c": 1.1}, "principal_conductivities_W_per_m_K": [1.0, 1.2, 1.3], "isotopically_pure_conductivity_W_per_m_K": 1.2, "conductivity_in_100_nm_grains_W_per_m_K": 1.1, "conductivity_by_axis_within_one_100_nm_grain_W_per_m_K": {"a": 0.94, "b": 1.1, "c": 1.1}, "frequency_below_which_heat_is_carried_in_100_nm_grains_cm-1": {"50%": 61, "90%": 223}, "percent_of_heat_by_the_lowest_three_branches_in_100_nm_grains": 46, "lattice_thermal_diffusivity_mm2_per_s": 0.58, "isochoric_heat_capacity_MJ_per_m3_K": 1.99, "heat_carriers": {"median_free_path_nm": 5.5, "median_speed_km_per_s": 2.5, "median_lifetime_ps": 2.0, "percent_of_heat_capacity_that_carries_half_the_heat": 0.88}, "frequency_below_which_heat_is_carried_cm-1": {"50%": 59, "90%": 207}, "percent_of_heat_by_frequency_cm-1": {"0 to 50": 43, "50 to 100": 28, "100 to 150": 12, "150 to 200": 6, "200 to 250": 5, "250 to 300": 3, "over 300": 3}, "percent_of_heat_by_branch": {"1": 17, "2": 22, "3": 12, "4": 11, "5": 4, "6": 2, "7 to 60": 32}, "modes_that_carry_the_most_heat": [{"branch": 3, "at": "q = (1/9, 0, 0)", "equivalent_wavevectors": 2, "frequency_cm-1": 38, "speed_km_per_s": 5.1, "lifetime_ps": 7.9, "percent_of_heat": 3.2}, {"branch": 4, "at": "q = (0, 1/7, 1/5)", "equivalent_wavevectors": 4, "frequency_cm-1": 60, "speed_km_per_s": 5.5, "lifetime_ps": 3.4, "percent_of_heat": 2.7}, {"branch": 2, "at": "q = (0, 1/7, 0)", "equivalent_wavevectors": 2, "frequency_cm-1": 25, "speed_km_per_s": 3.6, "lifetime_ps": 12, "percent_of_heat": 2.5}, {"branch": 3, "at": "q = (1/9, 0, −1/5)", "equivalent_wavevectors": 2, "frequency_cm-1": 33, "speed_km_per_s": 4.7, "lifetime_ps": 7.2, "percent_of_heat": 2.4}, {"branch": 2, "at": "q = (1/9, 1/7, 0)", "equivalent_wavevectors": 4, "frequency_cm-1": 30, "speed_km_per_s": 2.9, "lifetime_ps": 9.6, "percent_of_heat": 2.2}, {"branch": 3, "at": "q = (0, 0, 1/5)", "equivalent_wavevectors": 2, "frequency_cm-1": 40, "speed_km_per_s": 5.0, "lifetime_ps": 5.4, "percent_of_heat": 2.1}, {"branch": 4, "at": "q = (1/9, 1/7, −1/5)", "equivalent_wavevectors": 4, "frequency_cm-1": 54, "speed_km_per_s": 5.0, "lifetime_ps": 3.1, "percent_of_heat": 2.1}, {"branch": 1, "at": "q = (1/9, 1/7, −1/5)", "equivalent_wavevectors": 4, "frequency_cm-1": 26, "speed_km_per_s": 2.6, "lifetime_ps": 11, "percent_of_heat": 2.0}], "heat_capacity_weighted_anharmonic_linewidth_percent_of_frequency": 5.0, "cubic_forces_at_classical_thermal_displacements_percent_of_harmonic": 25, "four_phonon_percent_of_heat_carrying_phonons_scattering": 20, "tunnelling_percent_of_conductivity": 35}, "structure": {"cell": {"a": 6.301, "b": 7.052, "c": 11.114, "beta": 124.51}, "sites": [["Y", "4e", 0.2082, 0.1074, 0.749], ["Mn", "2a", 0, 0, 0], ["Sc", "2d", 0.5, 0, 0.5], ["S", "4e", 0.1062, 0.179, 0.4318], ["S", "4e", 0.2554, 0.6745, 0.4398], ["S", "4e", 0.3774, 0.0398, 0.2391]], "relaxed_in": "r²SCAN", "starting_structure": "a calculated one from the Alexandria database"}, "ground_state": {"method": "r²SCAN", "program": "dft", "energy_above_hull_meV_per_atom": 36, "magnetic_order": "antiferromagnetic"}, "notes_on_the_results": {"notes": ["The force constants were fitted to the forces in 36 randomly displaced supercells, without the long-range forces of Born charges, which couldn't be calculated.", "The direction of the lowest principal value lies 13° from a.", "The forces are those of the antiferromagnetic state that was calculated, at 0 K. Its spins then have less symmetry than the crystal, so the fit averages the force constants over their domains, and misses the harmonic forces by 2.7%. Heat that the spins carry is left out, and so is their scattering of phonons. That scattering would lower the lattice's part, above all where the spins are disordered. In our test at 300 K, MnF₂, MnO and MnTe, and NiO and Fe₂O₃ with a U, came out at 0.7 to 1.4 times their measured conductivities, but Cr₂O₃ at 3.4 times.", "The conductivity would be 21% higher without four-phonon scattering, and unchanged in the relaxation-time approximation.", "Our own correction for the longest sound waves, which phono3py's mesh samples poorly, gives 10% of the conductivity.", "The grains' walls are taken to scatter every phonon. The conductivity in grains includes 0.41 W/(m K) of tunnelling, which was calculated again with the walls' scattering added to the modes' widths. The values by axis within one grain include tunnelling.", "Tunnelling isn't calculated again for the mean values without four-phonon scattering and with one isotope of each element, but is held at 0.41 W/(m K).", "By the fitted force constants, the lowest optical mode at Γ is 43 cm⁻¹, with 47% of its kinetic energy on Y and 37% on S (18% on S1 and 16% on S2); and the lowest mode of the waves that double the cell, at q = (0, 0, 1/2), is 42 cm⁻¹, moving the atoms mostly along a, with 44% of its kinetic energy on Y, 36% on S (13% on S2 and 13% on S1) and 10% on Mn. A mode can be low because its atoms are heavy, so these shares needn't show which atom is held most loosely.", "At 600 K its phonons are strongly damped. Heat then also shifts their frequencies, which is left out, and can change the value by a third or more.", "A separate calculation of its harmonic spectrum, by frozen waves, found no imaginary mode at its own wavevectors.", "The remaining notes are on the crystal's structure and ground state.", "In rougher runs, whose k-points may differ, another magnetic order lies only 0.5 meV per Mn above the one that is given, and has a gap in r²SCAN that is about 0.4 eV narrower.", "Without a U, the gap in r²SCAN of a compound with moments on an open d shell can be several times too narrow."]}, "run_times": {"this_property": ["Drawing of randomly displaced supercells: 2 s on 4 vCPUs (AMD EPYC).", "r²SCAN single point, 40 runs (spin-polarised): from 40 s (120 atoms, 4 k-points) to 5.0 min (200 atoms, 2×2×2 k-mesh) on 16 vCPUs (AMD EPYC), summing to 61 min.", "PBEsol+U single point, 3 runs (40 atoms, spin-polarised): from 13 s (12 k-points) to 62 s (120 k-points) on 16 vCPUs (AMD EPYC), summing to 89 s.", "PBEsol+U search for the lowest filling of the orbitals (40 atoms, 4 k-points, spin-polarised, light settings): 18 s on 4 vCPUs (AMD EPYC).", "PBEsol+U relaxation, 2 runs (40 atoms, spin-polarised): 42 s (54 k-points, 2 steps) and 46 s (24 k-points, 7 steps) on 16 vCPUs (AMD EPYC).", "PBEsol+U single point with band energies, 3 runs (40 atoms, 120 k-points, spin-polarised): from 81 s (bands at 29 k-points) to 2.8 min (bands at 185 k-points) on 16 vCPUs, summing to 6.6 min.", "phono3py and FourPhonon, phonon Boltzmann transport with three-phonon scattering and randomly sampled four-phonon processes, after a fit of force constants to given forces (20 atoms, 315 three-phonon q-points): 7.4 min on 16 vCPUs (AMD EPYC).", "Together these used 21 vCPU-hours."]}}